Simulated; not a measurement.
{"formula": "YCo6As4", "space_group": "P-6m2", "property": "orbital make-up of the electronic states", "method": {"name": "r²SCAN, with Löwdin's projections of the states", "program": "our DFT code", "known_error": "In our tests on 61 crystals, our DFT code and VASP agreed within 0.05 eV on a centre and 1 point on a share nine times in ten, but another choice of orbitals often changes a share by 10 to 60% of itself, and typically moves a centre by 0.1 eV, or by 0.3 for an early metal's d and 0.7 for a metal's p."}, "notes": ["Our DFT code projects the states on free atoms' orbitals, made orthogonal by Löwdin's method, and our own script averages over energy, so counts and shares are approximate.", "A shell's centre is the mean energy of the middle 80% of its filled states, over all its element's atoms, and its marks are the means around their 10% and 90% points. Its count includes its share of the bonds, so a formally empty shell has one too.", "Energies are from the Fermi level, and states are counted down to −12 eV, or −17 for Y 4d, As 4s and As 4p. A shell may have gaps between its marks, so its centre is a mean and needn't be a level. Weight in a distant band can pull a mark far out, and the centre too.", "Densities of states are of both spins, and are converged to about 5%, except beside narrow peaks and in dips. Those at the Fermi level are averaged over about 0.1 eV, so beside a steep edge they take in its tail.", "The rest of the states lies in shells that aren't named, such as most elements' outer s, or in no orbital, as between the atoms. Most metals' empty p shells aren't projected on, so their neighbours' counts and shares take in part of that weight.", "The d shell of Y is wide enough to take in part of the neighbours' states, so its weight in the filled states and at the Fermi level can be too high.", "The remaining notes are on the crystal's structure and ground state.", "r²SCAN puts the magnetic metals Cr, Fe and Co too low in energy beside many of their compounds, so one that has been made can seem unstable, most of all where that element is among its competing phases.", "A non-collinear magnetic order, of which none was calculated, may be lower.", "r²SCAN can give a metal moments that are too large, or that the real one lacks, and can choose the wrong order."], "caution": "The crystal's structure or ground state is in some doubt; see the notes after the results.", "values": {"filled_shells": {"Y 4d": {"electrons_per_atom": 2.4, "centre_eV": null, "lower_mark_eV": null, "upper_mark_eV": -0.9}, "Co 3d": {"electrons_per_atom": 7.9, "centre_eV": -2.01, "lower_mark_eV": -4.2, "upper_mark_eV": -0.7}, "As 4s": {"electrons_per_atom": 1.6, "centre_eV": -12.49, "lower_mark_eV": -13.8, "upper_mark_eV": -8.2}, "As 4p": {"electrons_per_atom": 3.7, "centre_eV": -4.96, "lower_mark_eV": -7.1, "upper_mark_eV": -2.0}}, "states_at_the_fermi_level_per_eV_per_atom": 0.41, "mean_states_per_eV_per_atom_in_ranges_from_the_fermi_level": {"−1.5 to 0 eV": 1.22, "−0.3 to 0 eV": 0.5, "0 to 0.3 eV": 0.33, "0 to 1.5 eV": 0.59}, "shares_at_the_fermi_level_percent": {"Co 3d": 73, "As 4p": 17, "Y 4d": 4, "As 4s": 1, "the rest": 5}, "states_at_the_fermi_level_per_eV_per_atom_of_its_element": {"Y 4d": 0.2, "Co 3d": 0.55, "As 4s": 0.016, "As 4p": 0.19}}, "structure": {"cell": {"a": 6.783, "c": 3.681}, "sites": [["Y", "1a", 0, 0, 0], ["Co", "3j", 0.535, 0.465, 0], ["Co", "3k", 0.2042, 0.7958, 0.5], ["As", "1c", "1/3", "2/3", 0], ["As", "3k", 0.8123, 0.1877, 0.5]], "relaxed_in": "r²SCAN", "starting_structure": "a calculated one from the Open Quantum Materials Database"}, "ground_state": {"method": "r²SCAN", "program": "our DFT code", "energy_above_hull_meV_per_atom": 82, "magnetic_order": "antiferromagnetic"}, "notes_on_the_results": {"notes": ["Part of Y 4d lies far down, among the s bands, which pull its lower mark down to −10.3 eV, and can pull its centre too, which comes out at −3.64 eV, so neither is given as a value.", "Within 1.5 eV of the Fermi level the density of states, per eV and atom and averaged over about 0.1 eV, is highest (1.99) at −1.45 eV. It stays above half of that from −2.73 to −0.73 eV, which reaches beyond those 1.5 eV. Within 1.5 eV of the Fermi level it is lowest (0.30) at +0.15 eV.", "The remaining notes are on the crystal's structure and ground state.", "In its magnetic order, a distortion shifts atoms by up to 0.01 Å, which is averaged out in the structure that is given."]}, "run_times": {"this_property": ["Our DFT code, r²SCAN single point with density of states (22 atoms, 180 k-points, 1,080-point k-mesh for the density of states, spin-polarised): 4.2 min on 16 vCPUs (AMD EPYC)."]}}